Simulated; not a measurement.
{"formula": "CaPO3F·2H2O", "space_group": "P-1", "property": "dielectric response", "method": {"name": "r²SCAN perturbation theory for the field, and r²SCAN+rVV10 finite displacements for the vibrations, at 0 K", "program": "dft"}, "notes": ["Harmonic stretches of bonds to H lie several per cent above the real ones.", "Any group that turns in the real crystal, and would add to the static permittivity, is held here in one orientation.", "The indices and the reflectance, at normal incidence, hold well below the gap and above the vibrations, and the polarisability is by Clausius and Mossotti's relation. A single permittivity is a mean over directions, and the single index and the reflectance follow from the mean electronic permittivity. The principal indices are listed lowest first, and the birefringence is their spread.", "Tensors have x along a and y in the plane of a and b, and a Born tensor is that of the atom at its site's listed position, with a row for each direction of the field. An element's sites are numbered in the structure's order.", "The listed frequencies are harmonic, at Γ and transverse, with each degenerate set given once. Stability away from Γ wasn't calculated.", "The remaining notes are on the crystal's structure and ground state.", "The gap in r²SCAN+rVV10 is typically 20 to 30% too narrow, by our tests."], "structure": {"cell": {"a": 5.702, "b": 5.96, "c": 8.252, "alpha": 109.26, "beta": 92.33, "gamma": 113.85}, "sites": [["Ca", "2i", 0.0251, 0.3282, 0.1493], ["H", "2i", 0.1129, 0.8656, 0.3668], ["H", "2i", 0.1937, 0.7764, 0.5101], ["H", "2i", 0.2255, 0.2943, 0.4785], ["H", "2i", 0.394, 0.2122, 0.3395], ["P", "2i", 0.4445, 0.1494, 0.8469], ["O", "2i", 0.0804, 0.7103, 0.3949], ["O", "2i", 0.2528, 0.1493, 0.967], ["O", "2i", 0.2238, 0.2152, 0.3549], ["O", "2i", 0.2692, 0.6963, 0.0671], ["O", "2i", 0.3601, 0.8678, 0.7162], ["F", "2i", 0.4128, 0.3066, 0.7306]], "relaxed_in": "r²SCAN+rVV10", "starting_structure": "a measured one from the Crystallography Open Database"}, "values": {"static_permittivity": 5.67, "electronic_permittivity": 2.36, "ionic_permittivity": 3.31, "refractive_index": 1.54, "principal_refractive_indices": [1.515, 1.537, 1.559], "birefringence": 0.044, "reflectance_below_the_gap": 0.045, "electronic_polarisability_Å3_per_formula_unit": 8.84, "static_permittivity_tensor": [[6.14, 0.28, -0.79], [0.28, 5.78, -0.16], [-0.79, -0.16, 5.1]], "electronic_permittivity_tensor": [[2.4, 0.05, -0.03], [0.05, 2.34, 0.02], [-0.03, 0.02, 2.35]], "born_charges_e": [{"site": "Ca", "mean": 2.4, "tensor": [[2.41, 0.13, 0], [0.15, 2.55, -0.01], [-0.05, 0.01, 2.26]]}, {"site": "H1", "mean": 0.52, "tensor": [[0.42, -0.07, -0.03], [-0.1, 0.77, -0.15], [-0.03, -0.12, 0.36]]}, {"site": "H2", "mean": 0.65, "tensor": [[0.46, -0.02, 0.27], [0.01, 0.27, 0], [0.34, -0.1, 1.21]]}, {"site": "H3", "mean": 0.51, "tensor": [[0.55, 0.02, -0.18], [0.04, 0.44, -0.06], [-0.16, -0.04, 0.54]]}, {"site": "H4", "mean": 0.67, "tensor": [[1.22, -0.13, -0.28], [-0.18, 0.41, 0.05], [-0.37, 0.03, 0.39]]}, {"site": "P", "mean": 3.2, "tensor": [[3.33, 0.3, -0.13], [0.33, 3.15, 0.14], [-0.07, 0.27, 3.12]]}, {"site": "O1", "mean": -1.12, "tensor": [[-0.97, 0.04, 0.03], [0.08, -0.99, 0.01], [0.02, 0.03, -1.41]]}, {"site": "O2", "mean": -1.55, "tensor": [[-1.89, -0.21, 0.63], [-0.24, -1.32, -0.02], [0.65, -0.04, -1.44]]}, {"site": "O3", "mean": -1.13, "tensor": [[-1.36, 0.15, 0.18], [0.17, -1.13, 0.12], [0.21, 0.14, -0.9]]}, {"site": "O4", "mean": -1.58, "tensor": [[-1.89, -0.43, -0.46], [-0.4, -1.5, -0.07], [-0.46, -0.14, -1.35]]}, {"site": "O5", "mean": -1.6, "tensor": [[-1.54, 0.03, 0.19], [-0.04, -1.43, -0.43], [0.13, -0.42, -1.83]]}, {"site": "F", "mean": -0.96, "tensor": [[-0.74, 0.19, -0.21], [0.18, -1.2, 0.42], [-0.21, 0.39, -0.94]]}], "infrared_active_frequencies_cm-1": [91, 131, 156, 166, 181, 204, 215, 237, 261, 262, 300, 322, 372, 449, 490, 514, 536, 569, 578, 666, 691, 771, 831, 912, 1008, 1120, 1173, 1564, 1665, 3221, 3322, 3559, 3686], "permittivity_that_each_adds": [0.07, 0.04, 0.25, 0.05, 0.26, 0.11, 0.33, 0.11, 0.41, 0.32, 0.31, 0.05, 0.03, 0.0, 0.14, 0.07, 0.15, 0.05, 0.0, 0.07, 0.14, 0.04, 0.01, 0.02, 0.02, 0.09, 0.08, 0.0, 0.01, 0.02, 0.02, 0.01, 0.01], "other_optical_frequencies_cm-1": [86, 100, 106, 125, 141, 148, 169, 178, 200, 211, 226, 238, 266, 303, 332, 350, 416, 489, 524, 537, 579, 621, 693, 764, 784, 821, 941, 1014, 1143, 1172, 1587, 1670, 3214, 3313, 3547, 3678], "highest_polar_longitudinal_frequency_cm-1": 3703}, "ground_state": {"method": "r²SCAN+rVV10", "program": "dft", "energy_above_hull_meV_per_atom": 27, "magnetic_order": "none"}, "notes_on_the_results": {"notes": ["Light that passes straight through the layers has indices of 1.521 and 1.557, which differ by 0.036.", "For a field straight across the layers the static permittivity is 5.10. Of the 3.31 that the ions add to the mean permittivity, 0.41 comes from the vibration at 261 cm⁻¹ (kinetic energy 62% O and 31% Ca), 0.33 from that at 215 cm⁻¹ (45% O, 34% Ca and 10% P) and 0.32 from that at 262 cm⁻¹ (62% O and 28% Ca). The lowest vibration that adds 0.1 or more is at 156 cm⁻¹ (59% O, 19% F and 17% Ca), and adds 0.25. The polar vibrations' mean frequency, weighted by what each adds and taken over inverse squares, is 252 cm⁻¹. That leaves out those under 131 cm⁻¹, which together add only 0.07.", "The lowest optical vibration's kinetic energy is 51% O and 37% F, and the highest one's 94% H.", "The structure's symmetry forbids piezoelectricity.", "The remaining notes are on the crystal's structure and ground state.", "Its volume ends 5% smaller than in the measured structure from which it began. The calculation leaves out thermal and zero-point expansion."], "on_the_method": {"known_error": "In our tests against measurements, in r²SCAN, electronic permittivities of main-group and closed-shell compounds were typically 4% too high (65 crystals), and static ones under 20 were 4% off (85, mostly measured at room temperature), but no tested crystal was molecular or hydrogen-bonded."}}, "run_times": {"this_property": ["r²SCAN+rVV10 finite-difference Γ-point phonons with their ground state (24 atoms, 48 k-points): 4.1 min on 16 vCPUs (AMD EPYC).", "r²SCAN DFPT permittivity and Born charges with their ground state (24 atoms, 48 k-points, further k-points of its own for the field's response): 16 s on 16 vCPUs (AMD EPYC).", "Together these used 70 vCPU-minutes."]}}